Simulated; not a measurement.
{"formula": "SrZnSn", "space_group": "P6_3/mmc", "property": "orbital make-up of the electronic states", "method": {"name": "r²SCAN, with Löwdin's projections of the states", "program": "our DFT code", "known_error": "In our tests on 61 crystals, our DFT code and VASP agreed within 0.05 eV on a centre and 1 point on a share nine times in ten, but another choice of orbitals often changes a share by 10 to 60% of itself, and typically moves a centre by 0.1 eV, or by 0.3 for an early metal's d and 0.7 for a metal's p."}, "notes": ["Our DFT code projects the states on free atoms' orbitals, made orthogonal by Löwdin's method, and our own script averages over energy, so counts and shares are approximate.", "A shell's centre is the mean energy of the middle 80% of its filled states, over all its element's atoms, and its marks are the means around their 10% and 90% points. Its count includes its share of the bonds, so a formally empty shell has one too.", "In our tests against measurement (in arXiv:1505.05245 and arXiv:2007.11150), r²SCAN put the d states of Zn and Cd 1.6 to 3.2 eV too high.", "Energies are from the Fermi level, and states are counted down to −17 eV. A shell may have gaps between its marks, so its centre is a mean and needn't be a level. Weight in a distant band can pull a mark far out, and the centre too.", "Densities of states are of both spins, and are converged to about 5%, except beside narrow peaks and in dips. Those at the Fermi level are averaged over about 0.1 eV, so beside a steep edge they take in its tail.", "The rest of the states lies in shells that aren't named, such as most elements' outer s, or in no orbital, as between the atoms. Most metals' empty p shells aren't projected on, so their neighbours' counts and shares take in part of that weight.", "The empty d shell of Sr is projected on for the shares, and not for the counts.", "The d shell of Sr is wide enough to take in part of the neighbours' states, so its weight at the Fermi level can be too high.", "These states are calculated without spin–orbit coupling, which would split Sn 5p."], "caution": "The crystal's structure or ground state is in some doubt; see the notes after the results.", "values": {"filled_shells": {"Zn 3d": {"electrons_per_atom": 10.0, "centre_eV": -7.84, "lower_mark_eV": -8.1, "upper_mark_eV": -7.6}, "Sn 5s": {"electrons_per_atom": 1.7, "centre_eV": -7.66, "lower_mark_eV": -8.9, "upper_mark_eV": -3.9}, "Sn 5p": {"electrons_per_atom": 4.3, "centre_eV": -2.18, "lower_mark_eV": -4.9, "upper_mark_eV": -1.0}}, "states_at_the_fermi_level_per_eV_per_atom": 0.13, "mean_states_per_eV_per_atom_in_ranges_from_the_fermi_level": {"−1.5 to 0 eV": 0.4, "−0.3 to 0 eV": 0.05, "0 to 0.3 eV": 0.46, "0 to 1.5 eV": 0.42}, "shares_at_the_fermi_level_percent": {"Sr 4d": 60, "Sn 5p": 15, "the rest": 25}, "states_at_the_fermi_level_per_eV_per_atom_of_its_element": {"Sr 4d": 0.23, "Zn 3d": 0.001, "Sn 5s": 0.001, "Sn 5p": 0.058}}, "structure": {"cell": {"a": 4.609, "c": 9.204}, "sites": [["Sr", "2a", 0, 0, 0], ["Zn", "2c", "1/3", "2/3", 0.25], ["Sn", "2d", "1/3", "2/3", 0.75]], "relaxed_in": "r²SCAN", "starting_structure": "a calculated one from the Open Quantum Materials Database"}, "ground_state": {"method": "r²SCAN", "program": "our DFT code", "energy_above_hull_meV_per_atom": 0, "magnetic_order": "none"}, "notes_on_the_results": {"notes": ["Within 1.5 eV of the Fermi level the density of states, per eV and atom and averaged over about 0.1 eV, is highest (0.98) at −1.10 eV. It stays above half of that from −2.03 to −0.88 eV, which reaches beyond those 1.5 eV. Within 1.5 eV of the Fermi level it is lowest (0.044) at −0.15 eV.", "The remaining notes are on the crystal's structure and ground state.", "The crystal's relaxation began in space group P6_3mc with 6 atoms in the primitive cell, and ended within 0.03 Å of the higher symmetry of space group P6_3/mmc.", "Learned potentials relaxed some other structures of this formula and put them higher, and DFT didn't calculate them, so one may still be lower."]}, "run_times": {"this_property": ["Our DFT code, r²SCAN single point with density of states, 2 runs (6 atoms, 324 k-points, 2,023-point k-mesh for the density of states): 52 to 57 s each on 4 vCPUs (AMD EPYC).", "Of these, the runs added for the analysis of the shells (methods run: r²SCAN) used 3.8 vCPU-minutes.", "Of these, the runs added for the analysis of the Fermi level (methods run: r²SCAN) used 3.5 vCPU-minutes.", "A calculation may also rest on runs that weren't added for it."]}}